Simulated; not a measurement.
{"subject": "A step of wet etching: the Si–N bond of Si(OPO(OH)₂)(OH)₂–NHSiH₃, attacked in water by two HF, with 3 further water molecules", "context": "The cluster is a free molecule that stands for one site of nitride in phosphoric acid, with no lattice to hold it. The etchant is met in concentrated HF. Clusters and etchants are crossed systematically, so this needn't be a workable etch, and one step's rate isn't a film's etch rate.", "cluster_smiles": "O=P(O)(O)O[Si:1](O)(O)[NH:2][SiH3]", "etchant_smiles": "[FH:3].F", "numbered_atoms": "1 is the centre, 2 leaves it, and 3 or an atom like it attacks. Protons on N, O, S and halogens are free to move, so the names are of the starting forms.", "total_charge": 0, "method": {"search": "A learned potential (OrbMol-v2), with a correction for the solvent that we fitted to DFT, searched at random for the complexes, intermediates and saddles, with protons passing directly or by way of the other molecules. It kept only paths on which the named etchant breaks the named bond, though a water may bind the centre too, and which leave the cluster's other bonds whole. So an attack by another of the molecules, on another bond or on a capping group may be faster. Most of that search ran on a quicker network that we taught to copy the potential, which then refined the lowest. All structures are closed shells, so no path by way of radicals, or of the solid's own electrons and holes, was searched.", "structures_and_vibrations": "B3LYP-D4 in PySCF, in a C-PCM continuum of water with SMD's radii (but at least 2 Å for metals), then converged the lowest candidates, followed each saddle downhill to both its ends by relaxations in short steps, and gave the vibrations, by differences of its forces. Its basis is def2-SVP on H to F, and def2-TZVP on heavier atoms without the main groups' f functions, with diffuse functions on N, chalcogens and halogens. Every structure, vibration and energy here is from DFT or beyond. ", "energies": "Final energies are single points by PySCF, in the def2-TZVPD basis with density fitting, in SMD's continuum of water at 25 °C, with SMD18's radii for Br and I and at least 2 Å for each metal. Elements past Kr have def2's scalar-relativistic core potentials, and there is no other relativity, no spin–orbit coupling and no counterpoise correction. The second continuum is C-PCM, with 1.2 times the van der Waals radii (1.32 Å for H, and at least 2.4 Å for metals) and no surface tensions. The values in a vacuum are on the same structures. There most ions with two or more negative charges don't bind their last electrons, which only the basis holds in. CCSD(T) is a composite estimate of its basis limit in a vacuum, with ωB97M-V's solvation energy added: Hartree–Fock in quadruple zeta, MP2's correlation extrapolated from triple and quadruple zeta (both by PySCF), and Psi4's DLPNO-CCSD(T) less its local MP2 in triple zeta, with its normal cut-offs, but for a tight one on pairs and looser ones on triples. The bases are jun-cc-pV(n+d)Z for H, B to F and Al to Cl, cc-pwCVnZ for the d block, and aug-cc-pwCVnZ less its highest diffuse shell for the heavier p block, with core potentials from Cu on. The d block's outer cores and the heavier p block's d shells are correlated, and other cores are frozen. On 14 small reactions of ours, the local approximation was 0.014 eV (0.6% of their mean size) from canonical CCSD(T) on average, and at most 0.04 eV (3%), and bound every complex a little too weakly.", "charges_and_bond_orders": "Charges, Wiberg's bond orders (both in intrinsic atomic orbitals) and frontier levels are ωB97M-V's in SMD. Atoms are numbered by their lines in that point's own structure, and angles are in degrees.", "free_energies": "A free energy adds to each method's energy the zero-point and thermal terms of a rigid rotor and harmonic oscillator, with Grimme's free-rotor entropy for soft modes, at 1 mol/L. Each state is the lowest arrangement that was found for it, with no symmetry number or entropy of conformers, so values are for one bond. Changes of conformer and of hydrogen bonds, the moves of protons away from an intermediate's centre or within the reactants' and products' complexes, and a metal's uptake of water are all taken to be fast.", "barriers_and_rates": "The barrier is the largest rise in free energy along the path, from the separate reactants, their complex, or any intermediate that is reached before that rise's top. B3LYP-D4, with estimated thermal terms, judges which minima off the path are so reached. But where such a minimum seemed deep enough to raise the barrier, and its way in lay within about 30 kJ/mol of that top, ωB97M-V at 25 °C settles it for all methods. Every method's barrier is along the path that is lowest by ωB97M-V, which needn't be its own lowest. Rates are Eyring's, with no tunnelling or recrossing. The continuum is that of pure water at 25 °C at every temperature, which is a rough stand-in for a hot or concentrated bath, and its own entropy is counted in the energy. Bringing molecules together costs a gas's entropy here, so a barrier from the separate reactants probably grows too fast with temperature, by roughly 15 kJ/mol in 100 K, and these rates give no reliable activation energy."}, "known_errors": "These calculations missed their check against measurements, in every method. On 31 measured rates of molecules in water, ωB97M-V's barriers are 13 kJ/mol (17%) off on average, which is over a hundredfold in rate. It orders 49 of 53 clearly different pairs of molecules' rates rightly, but its differences are about as far off as the measured ones are large. Against 19 etch rates of Si, Ge and their compounds, each taken as one site's barrier, it's 27 kJ/mol (30%) off, and orders only 16 of 21 clear pairs rightly, so it doesn't predict selectivities. Its 22 activation energies are 30 kJ/mol (51%) too low on average. No molecule tested an oxidation, fluoride's attack on Si, or any bond of Si or Ge but Si–O, and nothing tested HfO₂, ZrO₂, a low-k film or any III–V compound but AlN. For Si–N bonds, ωB97M-V's barriers are 38 kJ/mol (40%) too low on average against six etch rates of silicon nitride, and they wrongly make it faster than silica in dilute HF. In our own tests, three new searches in place of the one, with an earlier and less thorough way of following them up, moved 102 barriers by 4 kJ/mol (6%) on average, 13 of them by over 10, and by at most 26. Converging and vibrating the structures again in a triple-zeta basis on every atom moved 21 smaller cases' barriers by 1.2 kJ/mol (1.4%) on average, and by at most 4. The forces leave out the grid's response. Adding it, on a finer grid, moved 34 structures' free energies by 0.3 kJ/mol on average (0.4% of a typical barrier), and by at most 3.", "separate_reactants": {"about": "The zero of every level is the cluster alone at 1 mol/L, and the etchant together with its waters at 1 mol/L, each in the continuum. That leaves out the coming together of HF and HF from a dilute bath, whose free energy is +4 kJ/mol by ωB97M-V at 1 mol/L, from three waters round each.", "cluster": {"centre": "Si6", "centre's_charge": 1.92, "centre's_neighbours": [{"atoms": "Si6–N9", "group": "NH(Si), which leaves", "length_ang": 1.685, "bond_order": 0.82, "charge": -1.21, "hydrogen_bonds_accepted": 0}, {"atoms": "Si6–O5", "group": "O(P)", "length_ang": 1.676, "bond_order": 0.62, "charge": -0.97, "hydrogen_bonds_accepted": 0, "angle_from_the_leaving_atom": 114}, {"atoms": "Si6–O7", "group": "OH", "length_ang": 1.639, "bond_order": 0.74, "charge": -0.89, "hydrogen_bonds_accepted": 1, "angle_from_the_leaving_atom": 113}, {"atoms": "Si6–O8", "group": "OH", "length_ang": 1.624, "bond_order": 0.79, "charge": -0.9, "hydrogen_bonds_accepted": 0, "angle_from_the_leaving_atom": 107}], "highest_filled_eV": -10.214, "lowest_empty_eV": 0.597}, "etchant_with_its_waters": {"molecules": "2 HF + 3 H₂O", "highest_filled_eV": -11.835}}, "mechanism": "associative: the centre takes a new group, and the bond breaks afterwards", "lowest_path_found": [{"point": "the reactants' complex", "molecules": "Si₂H₈PNO₆ + HF₂⁻ + H₃O⁺ + 2 H₂O", "free_energy_at_25_C_kJ_per_mol": {"ωB97M-V": -5.1, "PBE0-D3(BJ)": -16.0, "r²SCAN-D4": -18.4, "LC-ωPBE-D3(BJ)": -8.7, "ωB97M-V in C-PCM": 0.7}, "energy_without_thermal_terms_by_ωB97M-V_kJ_per_mol": -68.0, "centre": "Si6", "centre's_charge": 1.91, "centre's_neighbours": [{"atoms": "Si6–N9", "group": "NH(Si), which leaves", "length_ang": 1.692, "bond_order": 0.81, "charge": -1.2, "hydrogen_bonds_accepted": 0}, {"atoms": "Si6–O5", "group": "O(P)", "length_ang": 1.66, "bond_order": 0.64, "charge": -0.97, "hydrogen_bonds_accepted": 0, "angle_from_the_leaving_atom": 114}, {"atoms": "Si6–O7", "group": "OH", "length_ang": 1.62, "bond_order": 0.81, "charge": -0.92, "hydrogen_bonds_accepted": 0, "angle_from_the_leaving_atom": 108}, {"atoms": "Si6–O8", "group": "OH", "length_ang": 1.645, "bond_order": 0.72, "charge": -0.87, "hydrogen_bonds_accepted": 1, "angle_from_the_leaving_atom": 112}]}, {"point": "saddle 1", "what": "Between the two ends of its descents, Si6–F11 forms.", "unstable_mode_per_cm": "140i", "that_mode_mostly_changes": ["Si6–F11"], "free_energy_at_25_C_kJ_per_mol": {"ωB97M-V": 24.2, "PBE0-D3(BJ)": 25.6, "r²SCAN-D4": 16.9, "LC-ωPBE-D3(BJ)": 27.7, "ωB97M-V in C-PCM": 33.3}, "energy_without_thermal_terms_by_ωB97M-V_kJ_per_mol": -47.7, "centre": "Si6", "centre's_charge": 1.87, "centre's_neighbours": [{"atoms": "Si6–N9", "group": "NH(Si), which leaves", "length_ang": 1.703, "bond_order": 0.8, "charge": -1.19, "hydrogen_bonds_accepted": 0}, {"atoms": "Si6–O5", "group": "O(P)", "length_ang": 1.676, "bond_order": 0.61, "charge": -0.97, "hydrogen_bonds_accepted": 0, "angle_from_the_leaving_atom": 118}, {"atoms": "Si6–O7", "group": "OH", "length_ang": 1.643, "bond_order": 0.77, "charge": -0.9, "hydrogen_bonds_accepted": 0, "angle_from_the_leaving_atom": 124}, {"atoms": "Si6–O8", "group": "OH", "length_ang": 1.708, "bond_order": 0.6, "charge": -0.86, "hydrogen_bonds_accepted": 1, "angle_from_the_leaving_atom": 99}, {"atoms": "Si6–F11", "group": "F", "length_ang": 2.118, "bond_order": 0.25, "charge": -0.59, "hydrogen_bonds_accepted": 2, "angle_from_the_leaving_atom": 84}]}, {"point": "intermediate 1", "what": "an adduct", "molecules": "Si₂H₈PNO₆F⁻ + HF + H₃O⁺ + 2 H₂O", "free_energy_at_25_C_kJ_per_mol": {"ωB97M-V": -3.5, "PBE0-D3(BJ)": -4.7, "r²SCAN-D4": -9.1, "LC-ωPBE-D3(BJ)": -2.5, "ωB97M-V in C-PCM": 4.7}, "energy_without_thermal_terms_by_ωB97M-V_kJ_per_mol": -79.8, "centre": "Si6", "centre's_charge": 1.88, "centre's_neighbours": [{"atoms": "Si6–N9", "group": "NH(Si), which leaves", "length_ang": 1.716, "bond_order": 0.79, "charge": -1.19, "hydrogen_bonds_accepted": 0}, {"atoms": "Si6–O5", "group": "O(P)", "length_ang": 1.834, "bond_order": 0.44, "charge": -0.97, "hydrogen_bonds_accepted": 0, "angle_from_the_leaving_atom": 89}, {"atoms": "Si6–O7", "group": "OH", "length_ang": 1.701, "bond_order": 0.64, "charge": -0.86, "hydrogen_bonds_accepted": 2, "angle_from_the_leaving_atom": 124}, {"atoms": "Si6–O8", "group": "OH", "length_ang": 1.697, "bond_order": 0.65, "charge": -0.85, "hydrogen_bonds_accepted": 1, "angle_from_the_leaving_atom": 122}, {"atoms": "Si6–F12", "group": "F", "length_ang": 1.71, "bond_order": 0.5, "charge": -0.65, "hydrogen_bonds_accepted": 0, "angle_from_the_leaving_atom": 93}]}, {"point": "saddle 2", "what": "Between the two ends of its descents, H20 moves from O13 to N9.", "unstable_mode_per_cm": "754i", "that_mode_mostly_changes": ["N9–H20", "O13–H20"], "free_energy_at_25_C_kJ_per_mol": {"ωB97M-V": 2.0, "PBE0-D3(BJ)": -0.2, "r²SCAN-D4": -9.3, "LC-ωPBE-D3(BJ)": 1.1, "ωB97M-V in C-PCM": 11.2}, "energy_without_thermal_terms_by_ωB97M-V_kJ_per_mol": -66.4, "centre": "Si6", "centre's_charge": 1.88, "centre's_neighbours": [{"atoms": "Si6–N9", "group": "NH(Si), which leaves", "length_ang": 1.791, "bond_order": 0.63, "charge": -1.09, "hydrogen_bonds_accepted": 1}, {"atoms": "Si6–O5", "group": "O(P)", "length_ang": 1.825, "bond_order": 0.45, "charge": -0.97, "hydrogen_bonds_accepted": 0, "angle_from_the_leaving_atom": 88}, {"atoms": "Si6–O7", "group": "OH", "length_ang": 1.662, "bond_order": 0.73, "charge": -0.9, "hydrogen_bonds_accepted": 0, "angle_from_the_leaving_atom": 119}, {"atoms": "Si6–O8", "group": "OH", "length_ang": 1.666, "bond_order": 0.72, "charge": -0.89, "hydrogen_bonds_accepted": 1, "angle_from_the_leaving_atom": 119}, {"atoms": "Si6–F12", "group": "F", "length_ang": 1.72, "bond_order": 0.48, "charge": -0.62, "hydrogen_bonds_accepted": 1, "angle_from_the_leaving_atom": 90}], "other_changing_bonds": [{"atoms": "N9–H20", "length_ang": 1.367, "bond_order": 0.36}, {"atoms": "O13–H20", "length_ang": 1.167, "bond_order": 0.47}]}, {"point": "intermediate 2", "what": "an adduct", "molecules": "Si₂H₉PNO₆F + HF + 3 H₂O", "free_energy_at_25_C_kJ_per_mol": {"ωB97M-V": -44.6, "PBE0-D3(BJ)": -45.7, "r²SCAN-D4": -53.9, "LC-ωPBE-D3(BJ)": -44.0, "ωB97M-V in C-PCM": -39.5}, "energy_without_thermal_terms_by_ωB97M-V_kJ_per_mol": -124.1, "centre": "Si6", "centre's_charge": 1.91, "centre's_neighbours": [{"atoms": "Si6–N9", "group": "NH₂(Si), which leaves", "length_ang": 1.953, "bond_order": 0.44, "charge": -0.94, "hydrogen_bonds_accepted": 0}, {"atoms": "Si6–O5", "group": "O(P)", "length_ang": 1.678, "bond_order": 0.61, "charge": -0.98, "hydrogen_bonds_accepted": 0, "angle_from_the_leaving_atom": 88}, {"atoms": "Si6–O7", "group": "OH", "length_ang": 1.655, "bond_order": 0.74, "charge": -0.9, "hydrogen_bonds_accepted": 0, "angle_from_the_leaving_atom": 86}, {"atoms": "Si6–O8", "group": "OH", "length_ang": 1.667, "bond_order": 0.71, "charge": -0.89, "hydrogen_bonds_accepted": 1, "angle_from_the_leaving_atom": 87}, {"atoms": "Si6–F11", "group": "F", "length_ang": 1.711, "bond_order": 0.51, "charge": -0.61, "hydrogen_bonds_accepted": 1, "angle_from_the_leaving_atom": 178}]}, {"point": "saddle 3", "what": "Between the two ends of its descents, Si6–N9 breaks.", "unstable_mode_per_cm": "136i", "that_mode_mostly_changes": ["Si6–N9"], "free_energy_at_25_C_kJ_per_mol": {"ωB97M-V": -25.4, "PBE0-D3(BJ)": -22.7, "r²SCAN-D4": -34.9, "LC-ωPBE-D3(BJ)": -18.8, "ωB97M-V in C-PCM": -12.8}, "energy_without_thermal_terms_by_ωB97M-V_kJ_per_mol": -99.2, "centre": "Si6", "centre's_charge": 1.95, "centre's_neighbours": [{"atoms": "Si6–N9", "group": "NH₂(Si), which leaves", "length_ang": 2.486, "bond_order": 0.19, "charge": -0.98, "hydrogen_bonds_accepted": 0}, {"atoms": "Si6–O5", "group": "O(P)", "length_ang": 1.655, "bond_order": 0.64, "charge": -0.98, "hydrogen_bonds_accepted": 0, "angle_from_the_leaving_atom": 80}, {"atoms": "Si6–O7", "group": "OH", "length_ang": 1.63, "bond_order": 0.77, "charge": -0.89, "hydrogen_bonds_accepted": 0, "angle_from_the_leaving_atom": 84}, {"atoms": "Si6–O8", "group": "OH", "length_ang": 1.617, "bond_order": 0.81, "charge": -0.91, "hydrogen_bonds_accepted": 0, "angle_from_the_leaving_atom": 85}, {"atoms": "Si6–F11", "group": "F", "length_ang": 1.649, "bond_order": 0.55, "charge": -0.59, "hydrogen_bonds_accepted": 1, "angle_from_the_leaving_atom": 178}]}, {"point": "the products' complex", "molecules": "SiH₄PO₆F₂⁻ + SiH₆N⁺ + 3 H₂O", "free_energy_at_25_C_kJ_per_mol": {"ωB97M-V": -93.2, "PBE0-D3(BJ)": -84.3, "r²SCAN-D4": -99.3, "LC-ωPBE-D3(BJ)": -85.3, "ωB97M-V in C-PCM": -88.3}, "energy_without_thermal_terms_by_ωB97M-V_kJ_per_mol": -177.1, "centre": "Si6", "centre's_charge": 1.95, "centre's_neighbours": [{"atoms": "Si6–N9", "group": "NH₃(Si), which leaves", "length_ang": 3.647, "bond_order": 0, "charge": -0.79, "hydrogen_bonds_accepted": 0}, {"atoms": "Si6–O5", "group": "O(P)", "length_ang": 1.703, "bond_order": 0.59, "charge": -0.97, "hydrogen_bonds_accepted": 0}, {"atoms": "Si6–O7", "group": "OH", "length_ang": 1.673, "bond_order": 0.69, "charge": -0.89, "hydrogen_bonds_accepted": 1}, {"atoms": "Si6–O8", "group": "OH", "length_ang": 1.657, "bond_order": 0.74, "charge": -0.91, "hydrogen_bonds_accepted": 0}, {"atoms": "Si6–F11", "group": "F", "length_ang": 1.724, "bond_order": 0.48, "charge": -0.63, "hydrogen_bonds_accepted": 1}, {"atoms": "Si6–F12", "group": "F", "length_ang": 1.71, "bond_order": 0.48, "charge": -0.63, "hydrogen_bonds_accepted": 0}]}], "barrier": {"at_25_C_kJ_per_mol": {"ωB97M-V": 29.3, "PBE0-D3(BJ)": 41.6, "r²SCAN-D4": 35.4, "LC-ωPBE-D3(BJ)": 36.3, "ωB97M-V in C-PCM": 33.3}, "range_over_the_methods_kJ_per_mol": 12.3, "that_range_as_percent_of_ωB97M-V's_barrier": 42, "by_ωB97M-V_it_runs": "from the reactants' complex to saddle 1", "its_parts_by_ωB97M-V_kJ_per_mol": {"energy_in_a_vacuum": 10.8, "the_continuum": 9.5, "zero_point_energy": 5.3, "thermal_enthalpy": -2.3, "minus_T_times_entropy": 6.1}, "the_same_rise_by_the_structures'_B3LYP-D4_kJ_per_mol": 46.7}, "rates": [{"celsius": 25, "barrier_by_ωB97M-V_kJ_per_mol": 29.3, "log10_of_the_rate_per_second_with_1_mol_per_L_of_etchant_with_its_parts_together": {"ωB97M-V": 7.7, "PBE0-D3(BJ)": 5.5, "r²SCAN-D4": 6.6, "LC-ωPBE-D3(BJ)": 6.4, "ωB97M-V in C-PCM": 7.0}}, {"celsius": 80, "barrier_by_ωB97M-V_kJ_per_mol": 35.8, "log10_of_the_rate_per_second_with_1_mol_per_L_of_etchant_with_its_parts_together": {"ωB97M-V": 7.6, "PBE0-D3(BJ)": 6.6, "r²SCAN-D4": 7.5, "LC-ωPBE-D3(BJ)": 7.1, "ωB97M-V in C-PCM": 6.2}}], "another_path": {"mechanism": "associative: the centre takes a new group, and the bond breaks afterwards", "points": ["the reactants' complex", {"point": "saddle 4", "what": "Between the two ends of its descents, Si6–F11 forms, H26 moves from O13 to F12, H28 moves from F11 to O14 and H29 moves from O14 to O1.", "unstable_mode_per_cm": "178i", "that_mode_mostly_changes": ["Si6–F11", "F11–H28", "O14–H28"], "free_energy_at_25_C_kJ_per_mol": {"ωB97M-V": 25.6, "PBE0-D3(BJ)": 15.6, "r²SCAN-D4": 4.9, "LC-ωPBE-D3(BJ)": 19.6, "ωB97M-V in C-PCM": 38.5}, "energy_without_thermal_terms_by_ωB97M-V_kJ_per_mol": -43.5, "centre": "Si6", "centre's_charge": 1.91, "centre's_neighbours": [{"atoms": "Si6–N9", "group": "NH₂(Si), which leaves", "length_ang": 1.829, "bond_order": 0.55, "charge": -0.97, "hydrogen_bonds_accepted": 0}, {"atoms": "Si6–O5", "group": "O(P)", "length_ang": 1.625, "bond_order": 0.71, "charge": -0.98, "hydrogen_bonds_accepted": 0, "angle_from_the_leaving_atom": 101}, {"atoms": "Si6–O7", "group": "OH", "length_ang": 1.624, "bond_order": 0.78, "charge": -0.89, "hydrogen_bonds_accepted": 0, "angle_from_the_leaving_atom": 97}, {"atoms": "Si6–O8", "group": "OH", "length_ang": 1.622, "bond_order": 0.8, "charge": -0.89, "hydrogen_bonds_accepted": 0, "angle_from_the_leaving_atom": 98}, {"atoms": "Si6–F11", "group": "F", "length_ang": 2.405, "bond_order": 0.15, "charge": -0.61, "hydrogen_bonds_accepted": 1, "angle_from_the_leaving_atom": 172}], "other_changing_bonds": [{"atoms": "O1–H29", "length_ang": 1.511, "bond_order": 0.19}, {"atoms": "F11–H28", "length_ang": 1.173, "bond_order": 0.38}, {"atoms": "F12–H26", "length_ang": 1.321, "bond_order": 0.27}, {"atoms": "O13–H26", "length_ang": 1.075, "bond_order": 0.57}, {"atoms": "O14–H28", "length_ang": 1.174, "bond_order": 0.45}, {"atoms": "O14–H29", "length_ang": 1.03, "bond_order": 0.64}]}, "intermediate 2", "saddle 3", "the products' complex"], "barrier_at_25_C_kJ_per_mol": {"ωB97M-V": 30.8, "PBE0-D3(BJ)": 31.6, "r²SCAN-D4": 23.3, "LC-ωPBE-D3(BJ)": 28.2, "ωB97M-V in C-PCM": 38.5}}, "net_reaction": {"about": "That bond's reaction with the neutral reagent, between separate molecules in the continuum with no explicit water, each at 1 mol/L but for water, which is pure. Against eight measured equilibria, ωB97M-V's net reactions are 28 kJ/mol (109%) too favourable for the four in which HF replaces a borate's OH, and 6 (47%) off on average for the rest. Against the NBS tables (Wagman et al., J. Phys. Chem. Ref. Data 11, Suppl. 2, 1982), ωB97M-V in SMD hydrates a lone HF 14 kJ/mol (43%) too weakly, and a water 4 kJ/mol (16%) too strongly, which by itself makes the side with HF too high.", "smiles": "F + O=P(O)(O)O[Si](O)(O)N[SiH3] >> N[SiH3] + O=P(O)(O)O[Si](O)(O)F", "free_energy_at_25_C_kJ_per_mol": {"ωB97M-V": -62.4, "PBE0-D3(BJ)": -58.3, "r²SCAN-D4": -68.1, "LC-ωPBE-D3(BJ)": -56.4, "CCSD(T)": -63.2, "ωB97M-V in C-PCM": -62.5}, "energy_without_thermal_terms_by_ωB97M-V_kJ_per_mol": -48.9}, "other_saddles_or_held_points": {"about": "These are the structures' own B3LYP-D4 energies, with no thermal terms, above the reactants' complex. None is on the paths above.", "list": [{"between": ["an adduct", "an adduct"], "is_a_saddle": true, "energy_kJ_per_mol": -35.0, "changing_bonds_ang": ["O–H 1.26", "O–H 1.16"]}, {"between": ["the products' complex", "an adduct"], "is_a_saddle": true, "energy_kJ_per_mol": -4.6, "changing_bonds_ang": ["Si–N 3.02", "O–H 1.43", "O–H 1.06"]}, {"between": ["intermediate 2", "an adduct"], "is_a_saddle": true, "energy_kJ_per_mol": 11.1, "changing_bonds_ang": ["O–H 1.08", "Si–F 2.71", "O–H 1.56", "F–H 1.30", "O–H 1.02"]}, {"between": ["intermediate 2", "an adduct"], "is_a_saddle": true, "energy_kJ_per_mol": 17.0, "changing_bonds_ang": ["O–H 1.29", "Si–F 2.50", "F–H 1.07"]}]}, "starts_in_the_search": 9268, "series": ["Si(OH)₂R–NHSiH₃, in which what changes is the group R on the centre", "Si(OPO(OH)₂)(OH)₂–NHSiH₃ with each etchant"], "structures_ang": {"the separate cluster": ["O -1.229 -2.379 0.938", "P -1.022 -1.959 -0.573", "O -1.813 -2.811 -1.470", "O 0.541 -1.938 -0.850", "O -1.355 -0.430 -0.660", "Si -0.827 0.918 0.184", "O -0.561 0.235 1.651", "O -2.023 2.013 0.113", "N 0.556 1.636 -0.457", "Si 2.231 1.179 -0.323", "H -0.925 -1.688 1.571", "H 0.982 -2.806 -0.837", "H -0.129 0.725 2.366", "H -2.939 1.748 0.288", "H 0.372 2.398 -1.115", "H 2.731 0.523 -1.558", "H 3.053 2.390 -0.082", "H 2.358 0.244 0.815"], "the reactants' complex": ["O -0.110 -2.450 -0.939", "P 1.025 -1.394 -0.707", "O 1.942 -2.005 0.387", "O 1.815 -1.042 -1.920", "O 0.336 -0.109 -0.135", "Si -0.922 0.551 0.724", "O -2.316 -0.139 0.271", "O -0.747 2.119 0.259", "N -0.763 0.378 2.400", "Si 0.432 1.050 3.468", "F -1.591 -0.059 -3.799", "F -2.161 -1.424 -2.022", "O 0.840 -2.795 2.567", "O 0.823 0.787 -3.405", "O 0.663 2.867 -1.970", "H 1.495 -2.309 1.258", "H 0.765 1.645 -2.817", "H -2.376 -0.573 -0.617", "H -1.300 2.801 0.668", "H -1.392 -0.312 2.817", "H 1.348 1.870 2.642", "H -0.186 1.900 4.516", "H 1.198 -0.028 4.144", "H -1.863 -0.683 -2.995", "H -0.926 -2.114 -1.435", "H -0.100 -2.549 2.560", "H 1.212 -2.321 3.329", "H -0.115 0.485 -3.594", "H 1.253 0.051 -2.832", "H 1.542 3.162 -1.683", "H 0.176 2.638 -1.141"], "saddle 1": ["O -2.090 -1.431 2.203", "P -1.447 -1.176 0.804", "O -2.357 -0.174 -0.008", "O -1.292 -2.428 0.016", "O -0.097 -0.469 1.103", "Si 1.001 0.716 0.659", "O 2.122 1.046 1.814", "O 1.949 -0.356 -0.274", "N 0.546 1.800 -0.573", "Si 0.787 1.578 -2.276", "F -0.223 1.930 1.890", "F -2.448 2.249 1.172", "O 0.738 -2.541 -3.618", "O 1.053 -2.621 -1.066", "O -1.299 0.354 3.883", "H -2.521 0.708 0.412", "H 0.116 -2.626 -0.662", "H 1.845 1.679 2.492", "H 2.871 -0.122 -0.456", "H 0.003 2.619 -0.311", "H 0.150 0.334 -2.782", "H 0.156 2.739 -2.952", "H 2.222 1.531 -2.651", "H -0.853 0.993 3.284", "H -1.492 2.172 1.495", "H 0.419 -1.654 -3.858", "H 1.568 -2.650 -4.112", "H 1.477 -1.734 -0.768", "H 0.949 -2.588 -2.084", "H -1.841 -0.735 2.916", "H -2.013 0.855 4.308"], "intermediate 1": ["O 0.563 2.317 -0.181", "P -0.450 1.208 -0.355", "O -1.383 1.599 -1.537", "O -1.382 1.037 0.910", "O 0.225 -0.144 -0.602", "Si 0.819 -1.633 0.288", "O -0.082 -1.117 1.635", "O 2.379 -0.969 0.208", "N 0.185 -2.602 -0.979", "Si -0.640 -2.135 -2.424", "F 0.244 4.734 -0.526", "F 1.390 -2.994 1.151", "O 1.395 0.796 3.224", "O 2.636 1.439 1.082", "O -3.753 0.612 -1.692", "H -2.309 1.168 -1.576", "H -1.104 0.221 1.416", "H -0.191 -1.786 2.328", "H 3.061 -1.548 0.584", "H 0.336 -3.603 -0.869", "H -1.951 -1.491 -2.166", "H 0.147 -1.226 -3.295", "H -0.898 -3.387 -3.184", "H 0.347 3.762 -0.393", "H 2.652 0.495 0.682", "H 0.813 1.494 3.565", "H 0.799 0.151 2.786", "H 2.213 1.283 2.010", "H 1.897 1.905 0.556", "H -4.256 0.769 -0.876", "H -3.705 -0.355 -1.774"], "saddle 2": ["O 1.312 -2.337 0.806", "P 0.307 -2.304 -0.305", "O -0.671 -3.552 -0.189", "O 0.996 -2.533 -1.684", "O -0.586 -1.058 -0.342", "Si -0.434 0.725 -0.698", "O 1.201 0.507 -0.905", "O -1.489 0.582 -1.979", "N -1.081 1.033 0.943", "Si -2.123 -0.138 1.784", "F 2.478 -0.628 2.004", "F -0.299 2.418 -0.971", "O 0.979 1.523 2.329", "O 1.579 3.587 0.812", "O 0.049 -1.353 -3.779", "H -1.124 -3.640 0.668", "H -1.491 1.972 0.986", "H -0.436 -0.562 -3.479", "H 0.582 -2.096 -2.508", "H 0.022 1.255 1.719", "H -1.297 -1.198 2.396", "H -3.149 -0.716 0.889", "H -2.796 0.635 2.856", "H 0.973 3.357 0.079", "H 1.607 0.760 2.228", "H 1.361 2.312 1.831", "H 2.462 3.614 0.410", "H 1.699 1.310 -1.115", "H -1.980 -0.254 -1.994", "H -0.611 -1.885 -4.253", "H 1.962 -1.337 1.462"], "intermediate 2": ["O -1.482 0.453 2.788", "P -1.331 0.648 1.247", "O -2.626 0.347 0.579", "O -0.810 2.113 1.061", "O -0.211 -0.302 0.711", "Si 1.419 -0.559 0.408", "O 1.980 -2.100 0.629", "O 2.272 0.682 -0.306", "N 0.928 -1.126 -1.395", "Si 0.013 -2.682 -1.562", "F 1.898 -0.072 1.978", "F -0.815 0.768 -2.902", "O -2.805 -0.128 -1.984", "O 0.637 0.899 4.180", "O 0.330 2.565 -1.194", "H -3.600 0.318 -2.319", "H 1.797 -1.198 -1.939", "H 2.342 -2.294 1.507", "H 2.787 1.223 0.313", "H 0.401 -0.368 -1.858", "H 1.006 -3.769 -1.644", "H -0.762 -2.590 -2.817", "H -0.884 -2.831 -0.403", "H 0.798 1.844 4.330", "H -0.142 2.031 -1.869", "H -1.734 0.385 -2.512", "H -2.771 0.053 -0.994", "H 1.278 0.631 3.490", "H -0.667 0.668 3.366", "H -0.401 2.337 0.143", "H 1.153 2.056 -1.033"], "saddle 3": ["O -1.590 0.360 3.139", "P -1.300 0.418 1.608", "O -2.453 -0.466 1.029", "O -1.210 1.784 1.026", "O 0.031 -0.394 1.390", "Si 1.607 -0.220 0.915", "O 2.457 -1.611 0.956", "O 1.994 1.035 -0.029", "N 0.619 -1.170 -1.159", "Si 1.607 -1.469 -2.591", "F 2.221 0.390 2.318", "F 0.871 1.566 -2.378", "O -2.754 -0.427 -1.592", "O 0.516 0.833 4.548", "O -1.337 1.929 -1.632", "H -2.567 -0.457 0.028", "H -0.117 -0.480 -1.322", "H 2.262 -2.318 0.328", "H 1.618 1.173 -0.928", "H 0.140 -2.014 -0.831", "H 2.766 -0.552 -2.611", "H 0.836 -1.328 -3.849", "H 2.097 -2.863 -2.459", "H 0.571 1.748 4.867", "H -0.161 1.741 -2.057", "H -2.347 -1.191 -2.033", "H -3.682 -0.424 -1.881", "H 1.234 0.746 3.892", "H -0.788 0.580 3.736", "H -1.865 1.109 -1.792", "H -1.279 1.972 -0.636"], "the products' complex": ["O 0.931 -2.592 -1.389", "P 0.270 -1.193 -1.296", "O 1.217 -0.043 -1.192", "O -0.573 -1.172 -2.639", "O -0.715 -1.252 -0.088", "Si -1.831 -0.180 0.622", "O -1.248 1.232 1.303", "O -3.438 -0.578 0.554", "N 0.222 2.536 -0.686", "Si -0.854 3.167 -2.029", "F -1.613 -1.032 2.104", "F -1.978 0.660 -0.860", "O 1.744 -3.581 0.781", "O 1.069 -1.735 2.607", "O 2.236 0.426 1.351", "H 0.114 -1.563 2.495", "H -1.112 -0.366 -2.743", "H -0.960 1.163 2.224", "H -3.750 -1.111 1.299", "H -0.325 2.240 0.157", "H -2.123 3.579 -1.407", "H -0.122 4.317 -2.594", "H -0.997 2.080 -3.011", "H 0.928 3.215 -0.376", "H 2.710 -3.663 0.812", "H 1.299 -2.998 -0.498", "H 0.725 1.663 -0.970", "H 1.506 -2.921 1.497", "H 1.507 -0.938 2.218", "H 3.204 0.380 1.332", "H 1.953 0.261 0.423"], "saddle 4": ["O -1.567 1.023 2.570", "P -1.264 1.009 1.100", "O -2.462 0.843 0.201", "O -0.437 2.306 0.753", "O -0.267 -0.208 0.789", "Si 1.230 -0.693 0.383", "O 1.709 -2.044 1.146", "O 2.280 0.454 -0.081", "N 0.924 -1.444 -1.256", "Si -0.107 -2.953 -1.354", "F 1.963 0.188 2.498", "F -0.217 0.346 -2.862", "O -2.506 0.183 -2.180", "O 0.410 0.809 4.141", "O 0.230 2.678 -1.719", "H -2.485 0.444 -1.149", "H 1.837 -1.645 -1.691", "H 1.982 -1.930 2.071", "H 2.638 1.004 0.634", "H 0.498 -0.709 -1.894", "H 0.763 -4.086 -0.994", "H -0.571 -3.031 -2.752", "H -1.221 -2.765 -0.409", "H 0.638 1.675 4.517", "H -0.345 3.322 -2.161", "H -1.490 0.227 -2.529", "H -2.821 -0.733 -2.255", "H 1.218 0.512 3.344", "H -0.439 0.939 3.571", "H -0.208 2.455 -0.229", "H 0.088 1.824 -2.202"]}, "run_times": ["search by a learned potential (OrbMol-v2) plus a model of solvation (31 atoms): 1,540 s on 32 vCPUs (AMD EPYC).", "convergence of saddles, with the descents to their ends, by B3LYP-D4 in C-PCM water, in PySCF, 7 runs (31 atoms): 454 to 2,636 s each on 16 vCPUs (AMD EPYC, Intel Xeon).", "relaxation of the lowest candidates by B3LYP-D4 in C-PCM water, in PySCF, 5 runs (31 atoms): 450 to 715 s each on 16 vCPUs (AMD EPYC, Intel Xeon).", "vibrations by B3LYP-D4 in C-PCM water, in PySCF, 8 runs (31 atoms): 802 to 1,290 s each on 32 vCPUs (AMD EPYC, Intel Xeon).", "def2-TZVPD single points in PySCF, in four functionals in SMD water, and in ωB97M-V also in C-PCM and a vacuum, 12 runs (31 atoms): 812 to 1,166 s each on 8 vCPUs (AMD EPYC, Intel Xeon).", "search by a learned potential (OrbMol-v2) plus a model of solvation, 3 runs (13 to 18 atoms): 104 to 274 s each on 16 vCPUs (AMD EPYC, Intel Xeon).", "relaxation of the lowest candidates by B3LYP-D4 in C-PCM water, in PySCF (18 atoms): 240 s on 8 vCPUs (AMD EPYC).", "vibrations by B3LYP-D4 in C-PCM water, in PySCF, 2 runs (13 to 18 atoms): 157 to 286 s each on 16 vCPUs (AMD EPYC, Intel Xeon).", "relaxation of the lowest candidates by B3LYP-D4 in C-PCM water, in PySCF, 4 runs (2 to 13 atoms): 12 to 359 s each on 4 vCPUs (AMD EPYC).", "vibrations by B3LYP-D4 in C-PCM water, in PySCF, 3 runs (2 to 13 atoms): 7 to 175 s each on 4 vCPUs (AMD EPYC).", "search by a learned potential (OrbMol-v2) plus a model of solvation, 2 runs (2 to 7 atoms): 11 to 22 s each on 4 vCPUs (AMD EPYC).", "def2-TZVPD single points in PySCF, in four functionals in SMD water, and in ωB97M-V also in C-PCM and a vacuum, 5 runs (2 to 18 atoms): 11 to 383 s each on 4 vCPUs (AMD EPYC)."]}